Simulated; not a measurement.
{"formula": "NdNi4Cd", "space_group": "F-43m", "property": "phonon-limited electrical resistivity", "method": {"name": "An attempt at harmonic phonons and their coupling to the electrons by linear response in r²SCAN, without spin–orbit coupling, and then at the Boltzmann equation, whose result our own script scales to the converged plasma energy", "program": "our DFT code", "known_error": "In our tests it gave 0.35 to 1.6 times the measured resistivities of 37 compounds, and typically 0.85 times, but no crystal in those tests has 4f moments."}, "notes": ["The 4f moments of Nd, which would scatter the carriers too, are left out.", "The remaining notes are on the crystal's structure and ground state.", "Nd is calculated as trivalent, with its 4f electrons held in the core, so their moment and levels are left out. Its PAW file is pslibrary's, regenerated with an added f projector that was set by agreement with VASP."], "caution": "Some of these results are doubtful; see the notes after them.", "values": {"resistivity_300K_microohm_cm": null}, "structure": {"cell": {"a": 7.064}, "sites": [["Nd", "4a", 0, 0, 0], ["Ni", "16e", 0.6233, 0.6233, 0.6233], ["Cd", "4c", 0.25, 0.25, 0.25]], "relaxed_in": "r²SCAN", "starting_structure": "a calculated one from the Materials Project"}, "ground_state": {"method": "r²SCAN", "program": "our DFT code", "energy_above_hull_meV_per_atom": 2, "magnetic_order_without_4f_moments": "ferromagnetic"}, "notes_on_the_results": {"notes": ["No value is given. The ground state has moments, which a run in PBEsol didn't keep, and this calculation is of the crystal without them.", "The run's numbers follow all the same. They may be far off.", "Our DFT code relaxed the crystal again in r²SCAN, where its volume is 0.2% smaller. Linear response gave its harmonic phonons and their coupling to the electrons, on a mesh that stands for a supercell 12 Å wide. The electrons' smearing of 0.4 eV, with which the phonons were calculated, can hide a weak charge-density wave. For the sums over the Fermi surface, the phonons and their coupling were interpolated onto a much denser mesh.", "By the Boltzmann equation, phonons give a perfect crystal 14.1 μΩ cm at 300 K.", "Carriers, in r²SCAN: a plasma energy of 3.53 eV, 0.66 states per eV per atom at the Fermi level, and a root mean square speed of 0.33 × 10⁶ m/s.", "Scattering: λ = 0.14, and λ_tr = 0.16 with each collision counted by how much it turns the current. Half of λ_tr comes from phonons under 18.1 meV. The lifetime, by Drude's formula, is 27.8 fs.", "In μΩ cm, the resistivity is 1207 λ_tr over the square of the plasma energy in eV, times 0.96 for how fully 300 K excites the phonons, and times 0.98 for the rest: the current favours the states that scatter least, and the bands change within kT of the Fermi level. With only the temperature and the phonons' excitation changed, as in Ziman's formula, it rises by 0.363% per K at 300 K, and falls to 2.12 μΩ cm at 77 K, where that formula errs high. Half of the resistivity at 77 K comes from phonons under 17.3 meV.", "The mean free path, weighted by the current, is 9.92 nm. A square wire 8 nm wide along an edge of the cubic cell would have 34.2 μΩ cm, if its walls scatter every electron diffusely. Wires in other directions may differ: in our two tests on cubic metals, they gave up to 7% more in NiAl, and about twice as much in ReO₃.", "By Drude's formula, the resistivity is scaled from the plasma energy on the Fermi surface's mesh to the converged one. The mean free path isn't scaled, and its change with the mesh isn't given. With an eighth of the points on the mesh for the Fermi surface, the resistivity comes out 2% lower, and the wire's differs by 1%. The full mesh's density of states is within 3% of the converged one. The phonons' own mesh wasn't refined. At q = (0.5, 0.5, 0.5) in the reciprocal axes of the cell that is given, where a distortion would double the primitive cell, the phonons are merely interpolated, so an instability there could be missed.", "The remaining notes are on the crystal's structure and ground state.", "DFT often gives a metal weak moments, outside its 4f shells, that the real one lacks, so this one's may not be real. In the real crystal, ordered 4f spins can induce such weak moments, and set their order."]}, "run_times": {"this_property": ["Our DFT code, r²SCAN single point, 2 runs (6 atoms): 5 s (5×5×5 k-mesh) and 10 s (1,024 k-points) on 4 vCPUs (AMD EPYC).", "Our DFT code, r²SCAN relaxation (6 atoms, 432 k-points, 4 steps): 8 s on 4 vCPUs (AMD EPYC).", "Our DFT code, r²SCAN DFPT electron–phonon coupling with its ground state, Boltzmann resistivity and Eliashberg equations (6 atoms, 432 k-points, 16-point q-mesh, 8,192-point fine k- and q-mesh): 10 min on 16 vCPUs (AMD EPYC).", "Together these used 2.7 vCPU-hours."]}}